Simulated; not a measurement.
{"formula": "Cs3NaV2Cl9", "space_group": "C2/m", "property": "magnetic ground state among collinear orders", "method": {"name": "r²SCAN+U+rVV10 (U = 1 eV on V)", "program": "dft", "known_error": "On oxides and halides with a U in our tests, it told rightly whether a magnet has a net moment or is an antiferromagnet in 158 of 184, missed measured ordered moments by 0.3 μB on average, and gave an order to 10 of 11 that really have none. Its competing phases and elements may have used any of our builds. Put on one zero, their energies agreed within 0.13 meV per atom in nine of ten, but about one magnetic run in fifty ended in another state."}, "notes": ["The moments are spins alone, and a site's is that within a sphere whose radius is about 0.4 of its atom's shortest bond.", "In our tests on five chlorides and bromides, the gap in r²SCAN with a U was up to 1.5 eV too narrow.", "With a U, an order of the d orbitals can distort a crystal far more than it really does."], "caution": "Some of these results are doubtful; see the notes after them.", "structure": {"cell": {"a": 12.377, "b": 7.21, "c": 8.852, "beta": 90.42}, "sites": [["Cs", "2a", 0, 0, 0], ["Cs", "4i", 0.3322, 0, 0.3408], ["Na", "2c", 0, 0, 0.5], ["V", "4i", 0.3353, 0, 0.8373], ["Cl", "2b", 0, 0.5, 0], ["Cl", "4e", 0.25, 0.25, 0], ["Cl", "4i", 0.176, 0, 0.6847], ["Cl", "8j", 0.0866, 0.2625, 0.3172]], "relaxed_in": "r²SCAN+U+rVV10 (U = 1 eV on V)", "starting_structure": "a calculated one from the Alexandria database"}, "values": {"magnetic_order": "antiferromagnetic", "kind_of_order_is_decided_in_this_method": true, "net_moment_μB_per_formula_unit": 0.0, "site_moments_μB": {"V": [2.12, -2.12]}, "list_of_orders": [{"order": "spins opposed in 1/3 of the V–V pairs at 5.06 Å and 2/3 at 7.26 Å", "energy_meV_per_magnetic_atom": -2.6}, {"order": "the ground state's order (spins opposed in 2/3 of the V–V pairs at 5.06 Å and 1/3 at 7.26 Å)", "energy_meV_per_magnetic_atom": -1.8}, {"order": "spins opposed in 1/3 of the V–V pairs at 5.06 Å and 1/3 at 7.26 Å", "energy_meV_per_magnetic_atom": -1.3}, {"order": "spins opposed in 2/3 of the V–V pairs at 5.06 Å and 2/3 at 7.26 Å", "energy_meV_per_magnetic_atom": -1.1}, {"order": "parallel spins", "energy_meV_per_magnetic_atom": 0}, {"order": "spins opposed in all of the V–V pairs at 5.06 Å and none at 7.26 Å", "energy_meV_per_magnetic_atom": 25}]}, "ground_state": {"method": "r²SCAN+U+rVV10", "program": "dft", "energy_above_hull_meV_per_atom": 33}, "notes_on_the_results": {"notes": ["By their coarse meshes of k-points, the list's energies can be several meV off.", "The crystal's relaxation began in space group P-3m1 with 15 atoms in the primitive cell, and didn't keep that symmetry.", "Spins are parallel out to 4.98 Å, and opposed in all of the V–V pairs at 5.08 Å and in all at 7.16 Å. The pairs that Cl bridges at over 140° are V–Cl–V at 4.98 Å (180°), all parallel; and V–Cl–V at 5.08 Å (180°), all opposed.", "This is the lowest state found from 12 collinear starts. The list's distances and energies, per V, are from rougher runs with fewer k-points, on the structure to which parallel spins first relaxed. With the two compared states relaxed and with the full k-points, this state lies 4.2 meV per V below parallel spins. The order that is lowest in the list ends 0.9 meV per V above this one. The list leaves out further states, from +0.5 up.", "Parallel spins gain 2.5 meV per V when they are relaxed from this order's own structure. The comparison of the orders is with that state, on a finer k-mesh than the other final runs', on whose own mesh it lies 4.2 meV per V above this one.", "The electrons with a U may settle in several states, and this is the lowest that a search found in this cell. The orbitals with a U have less symmetry than the starting structure, and the atoms were free to follow."]}}